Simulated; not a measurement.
{"formula": "Zn2Fe3RhO8", "space_group": "R-3m", "property": "relaxed structure and formation energy", "method": {"name": "r²SCAN+U (U = 2.5 eV on Fe)", "program": "dft", "known_error": "On oxides and halides with a U in our tests, it missed measured formation enthalpies by 0.03 eV per atom and volumes by 1% on average. Its competing phases and elements may have used any of our builds. Put on one zero, their energies agreed within 0.13 meV per atom in nine of ten, but about one magnetic run in fifty ended in another state."}, "notes": ["A learned potential took the relaxation's first steps, and DFT finished it. No distortion of lower symmetry was looked for, except any that an order of spins or orbitals brings, so the crystal may be unstable against one.", "The hull is built from a list of measured and predicted phases of these elements, in the same method. Most of those were relaxed by a learned potential and then loosely by DFT, which in a few left the potential's cell as it was.", "The energies of the metals with a U, and of O₂, F₂ and Cl₂, each have a shift that is fitted to measured formation enthalpies.", "A label such as O1 counts that element's sites, in the structure's order.", "The formation energy is relative to hcp Zn, Fe's fitted energy, fcc Rh and O₂'s fitted energy.", "Our list of phases has no other structure of this formula, so none was compared.", "Its gap is called direct or indirect in the zone of the magnetic cell, which is twice as large as the crystal's primitive cell and folds its bands.", "In our tests on oxides, the gap in r²SCAN with a U missed measured ones by 0.5 eV on average, and was about as often too wide as too narrow.", "r²SCAN+U can choose the wrong magnetic order, or give one to a crystal that really has none."], "values": {"formation_energy_eV_per_atom": -1.597, "energy_above_hull_meV_per_atom": 0, "band_gap_eV": 1.4, "gap_is_direct": false, "least_direct_gap_eV": 1.42, "density_g_per_cm3": 5.81, "volume_Å3_per_atom": 10.81, "magnetic_order": "antiferromagnetic", "kind_of_order_is_decided_in_this_method": true, "net_moment_μB_per_formula_unit": 0.0, "dimensions_of_bonding": 3, "is_polar": false, "nearest_neighbours_Å": {"Zn–O": 1.95, "Fe–O": 2.03, "Rh–O": 2.05}, "neighbours": {"Zn": "4 O (1 at 1.95 and 3 at 1.98 Å) [ZnO₄ tetrahedron]", "Fe": "6 O at 2.03 Å [FeO₆ octahedron, angles 85 to 95°]", "Rh": "6 O at 2.05 Å [RhO₆ octahedron, angles 85 to 95°]", "O1": "1 Zn at 1.95 Å and 3 Fe at 2.03 Å", "O2": "1 Zn at 1.98 Å, 2 Fe at 2.03 Å and 1 Rh at 2.05 Å"}, "shortest_distances_of_other_pairs_Å": {"Fe–Rh": 2.99, "Fe–Fe": 2.99, "Zn–Fe": 3.48, "Zn–Rh": 3.5, "Zn–Zn": 3.65}, "lowest_mixture_of_other_formulas": [{"formula": "ZnFe2O4", "space_group": "Fd-3m", "share_of_atoms": 0.667, "formation_energy_eV_per_atom": -1.705, "structure_is_from": "the Materials Project"}, {"formula": "Zn2FeRh3O8", "space_group": "R-3m", "share_of_atoms": 0.333, "formation_energy_eV_per_atom": -1.359, "structure_is_by_analogy": true}], "energy_above_that_mixture_meV_per_atom": -7}, "structure": {"cell": {"a": 5.986, "c": 14.63}, "sites": [["Zn", "6c", 0, 0, 0.373], ["Fe", "9d", 0.5, 0, 0.5], ["Rh", "3a", 0, 0, 0], ["O", "6c", 0, 0, 0.2395], ["O", "18h", 0.155, 0.845, 0.0874]], "relaxed_in": "r²SCAN+U (U = 2.5 eV on Fe)", "before_relaxation": {"source": "a guess, made by putting other elements into another crystal's structure, and relaxing or resizing it with learned potentials", "space_group": "R-3m", "cell": {"a": 5.973, "c": 14.647}, "sites": [["Zn", "6c", 0, 0, 0.3725], ["Fe", "9d", 0.5, 0, 0.5], ["Rh", "3a", 0, 0, 0], ["O", "6c", 0, 0, 0.2395], ["O", "18h", 0.155, 0.845, 0.0872]]}}, "notes_on_the_results": {"notes": ["Through its 4 O, Zn shares corners with 9 Fe and 3 Rh. Through its 6 O, Fe shares edges with 4 Fe and 2 Rh, and corners with 6 Zn. Through its 6 O, Rh shares edges with 6 Fe, and corners with 6 Zn.", "The relaxed crystal is itself among the listed phases, one built by analogy with a form of Zn₂Fe₃CrO₈.", "Occupations of the d shells' natural orbitals, out of 1 for each spin, with U = 2.5 eV on Fe: Fe, majority 1.00 × 3, 0.99 × 2 and minority 0.29, 0.26, 0.09, 0.08 × 2."]}, "run_times": {"relaxation_and_ground_state": ["The learned potential PET-OMat, first guess at the structure, which DFT may not use (14 atoms): 7 s on 4 vCPUs (Intel Xeon).", "r²SCAN+U single point, 5 runs (spin-polarised): from 6 s (14 atoms, 4×4×4 k-mesh, light settings) to 11 s (28 atoms, 32 k-points, light settings) on 4 vCPUs (AMD EPYC), summing to 45 s.", "r²SCAN+U single point, 7 runs (spin-polarised): from 8 s (28 atoms, 32 k-points, light settings) to 19 s (28 atoms, 200 k-points) on 16 vCPUs (AMD EPYC), summing to 84 s.", "r²SCAN+U relaxation, 2 runs (14 atoms, 4×4×4 k-mesh, spin-polarised, 6 steps): 12 to 20 s each on 4 vCPUs (AMD EPYC).", "r²SCAN+U search for the lowest filling of the orbitals (14 atoms, 16 k-points, spin-polarised, light settings): 98 s on 4 vCPUs (AMD EPYC).", "r²SCAN+U single point (14 atoms, 4×4×4 k-mesh, light settings): 5 s on 4 vCPUs (AMD EPYC).", "r²SCAN+U single point with band energies, 2 runs (28 atoms, 200 k-points, spin-polarised): 23 s (bands at 20 k-points) and 29 s (bands at 39 k-points) on 16 vCPUs (AMD EPYC).", "Together these used 49 vCPU-minutes."]}}